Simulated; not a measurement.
{"formula": "ZrMo2O8", "space_group": "Pmn2_1", "property": "Bader charges", "method": {"name": "r²SCAN, with Bader's analysis of the density", "program": "our DFT code", "known_error": "In our tests on over 100 crystals, our DFT code's and VASP's mean charges of an element differed by 0.01 e in the median, and by about 0.3 e at most, in perchlorates, where our DFT code's match a calculation with all the electrons."}, "notes": ["Sites are numbered by element in the order of the structure's list, and are given only where an element's atoms differ by 0.05 e or more.", "A Bader charge is not an oxidation state: in a salt it's usually smaller, and in an alloy it also counts how the atoms share the space.", "Our own script averages the atoms' charges, and gives any maximum of the density on a bond between two like atoms of a non-metal or metalloid to those atoms.", "The remaining notes are on the crystal's structure and ground state.", "A real form can lie above another if it is made at high pressure or temperature. DFT can also misrank two forms, as r²SCAN puts rutile above anatase, and hcp Co above bcc.", "In a wide-gap oxide of Ti, V, Nb, Ta, Mo or W, the gap in r²SCAN is typically 0 to 15% below the measured edge of absorption, by our tests."], "caution": "The crystal's structure or ground state is in some doubt; see the notes after the results.", "structure": {"cell": {"a": 5.908, "b": 7.34, "c": 9.195}, "sites": [["Zr", "2a", 0, 0.2389, 0], ["Mo", "2a", 0, 0.0781, 0.4012], ["Mo", "2a", 0, 0.5459, 0.6759], ["O", "2a", 0, 0.127, 0.2119], ["O", "2a", 0, 0.2757, 0.4992], ["O", "2a", 0, 0.3495, 0.7952], ["O", "2a", 0, 0.724, 0.7926], ["O", "4b", 0.2433, 0.9454, 0.447], ["O", "4b", 0.2455, 0.4197, 0.0725]], "relaxed_in": "r²SCAN", "starting_structure": "a calculated one from the Materials Project"}, "values": {"mean_charges_e": {"Zr": 2.78, "Mo": 2.78, "O": -1.04}, "charges_of_unlike_sites_e": {"O1": -1.09, "O2": -0.91, "O3": -1.11, "O4": -0.84, "O5": -1.1, "O6": -1.09}, "mean_basin_volumes_Å3": {"Zr": 10.2, "Mo": 11.0, "O": 18.0}}, "ground_state": {"method": "r²SCAN", "program": "our DFT code", "energy_above_hull_meV_per_atom": 8, "magnetic_order": "none"}, "notes_on_the_results": {"notes": ["The basins leave out 12% of the cell, where the density is under 0.001 electrons per bohr³.", "The remaining notes are on the crystal's structure and ground state.", "The crystal lies 8 meV per atom above another structure of this formula, a measured one (COD 1540280) in space group C2/c."]}, "run_times": {"this_property": ["Our DFT code, r²SCAN single point with Bader charges (22 atoms, 96 k-points): 23 s on 4 vCPUs (AMD EPYC)."]}}